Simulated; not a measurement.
{"material": "R-3m Sb(0001) on P-42₁c Pd₄S(001)", "family": "joints between two conductors", "design": {"substrate": "Pd4S", "film": "Sb", "fit": 1}, "method": "One abrupt interface between two stoichiometric slabs in vacuum, at 0 K, with the film strained to the substrate. Indices are on the axes of each space group's standard setting. Each crystal was relaxed beforehand in r²SCAN+rVV10 in VASP. The learned potential PET-MAD ranked its faces and endings, and with D3 chose the arrangement, and but for magnetic metals and some other magnets set the film's thinning and inner displacements and each slab's far face, which DFT holds as they are. r²SCAN+rVV10 in our DFT code (PAW, 480 eV, dipole correction) relaxed up to 6 Å on each side of the interface, and the same atoms of each slab alone, for up to three pairs of endings. The values are those of the pair with the highest work of separation less the cost of its two cuts, which is the potential's less what the bare slabs gain in DFT.", "check_against_measurements": {"summary": "The works were compared with published values for 30 pairs. The 6 pairs of solid elements, whose values rest on estimated surface energies, were 0.27 J/m² off (root mean square), but the 24 of a metal on a carbide, nitride or boride, mostly measured as liquid drops and then raised by 28% (the median by which the solid metals' calculated surface energies exceed their liquids' measured surface tensions), were 1.3 J/m² too high on average, and their differences hardly beat predicting none (1.15 against 1.26 J/m²). The work functions of 41 faces, nearly all of elements, were 0.31 eV off, and 0.11 eV too low on average. Works between other compounds, and the distance, are unchecked. About a fifth of the library was added after this comparison: most of its magnets, ordered alloys and semimetals, every crystal of over 24 atoms, and those with Pr, Nd or a noble gas.", "properties": {"work of separation": {"bar": "missed, with an error in a change of 1.18 J/m², against a bar of 0.45 and 1.44 for predicting no change", "least_change_taken_as_resolved": "1.45 J/m²"}, "contact potential": {"bar": "missed, with an error in a change of 0.41 eV, against a bar of 0.30 and 0.82 for predicting no change", "least_change_taken_as_resolved": "0.45 eV"}}}, "warnings": ["Nothing tests how far the two crystals would react in time, or whether this interface could be grown. Other faces, endings or oxygen contents can give very different values."], "caution": "Some of these results are doubtful; see the notes after them.", "substrate": {"formula": "Pd4S", "space_group": "P-42_1c", "lattice_lengths_A": [5.136, 5.136, 5.599], "face": "(001)", "cells_in_the_ending": 1, "outer_planes_before_relaxing": "Pd₂, Pd₂ at 1.0 Å, S at 1.9 Å, Pd₂ at 2.8 Å", "on_the_relaxed_bare_face": "each element's outermost atom lies at a depth of 0.0 Å for Pd and 1.6 Å for S", "bare_work_function_eV": 4.75}, "film": {"formula": "Sb", "space_group": "R-3m", "lattice_lengths_A": [4.33, 4.33, 11.337], "face": "(0001)", "cells_in_the_ending": 1, "outer_planes_before_relaxing": "Sb, Sb at 1.5 Å", "note": "The lattice lengths are the unstrained crystal's, and the bare levels the strained film's.", "bare_work_function_eV": 4.21}, "fit": "5 cells of Sb(0001) on 3 of Pd₄S(001), with [10-10] along [110], in 79.1 Å² and 115 atoms; the film is strained by +0.7% and −3.1% in the plane and +1.7% along its normal", "values": {"work_of_separation_J_per_m2": 2.28, "shortest_distance_across_A": 2.59, "contact_potential_eV": -0.54}, "standard_errors": {}, "definitions": {"work_of_separation_J_per_m2": "The energy to part the interface into two relaxed slabs, with the film still strained.", "shortest_distance_across_A": "The shortest distance between an atom of the substrate and one of the film.", "contact_potential_eV": "The film's work function less the substrate's, on the bare faces that join."}, "search": ["the learned potential PET-MAD, with D3's dispersion, relaxed 30 placings of 3 pairs of endings, and has a work of separation of 2.30 J/m² for this one", "Pd₄S ends, before relaxing and in one cell of its face, in Pd₂, Pd₂ at 1.0 Å, S at 1.9 Å, Pd₂ at 2.8 Å", "Sb ends, before relaxing and in one cell of its face, in Sb, Sb at 1.5 Å"], "other_endings": ["in the same DFT with Pd₄S ending in Pd₂, S at 0.9 Å, Pd₂ at 1.8 Å, Pd₂ at 2.8 Å, which ranks 0.50 J/m² behind: contact potential −0.75 eV and work of separation 1.94 J/m², with a bare work function of 4.95 eV for Pd₄S and Sb–Pd nearest across (its joined cell's furthest atom, of Sb, moved 2.30 Å; less sure, for a rearranged joined cell)", "in the same DFT with Pd₄S ending in S, Pd₂ at 0.9 Å, Pd₂ at 1.9 Å, S at 2.8 Å, which ranks 1.28 J/m² behind: contact potential −1.11 eV and work of separation 0.98 J/m², with a bare work function of 5.32 eV for Pd₄S and Sb–Pd nearest across (its joined cell's furthest atom, of Pd, moved 1.37 Å; less sure, for a rearranged joined cell and the start of a reaction or of mixing)"], "bonding": "shortest distance across 2.59 Å (Sb–Pd, the film's atom first); contacts within 1.17 times their covalent radii and 0.7 Å of both atoms' shortest: Sb–Pd 29.1 per nm² at 2.59–2.92 Å", "structure": {"cell_A": [[5.136, 5.136, 0.0], [-10.271, 5.136, 0.0], [0.0, 0.0, 40.96]], "symbols": "S Pd Pd Pd Pd S Pd Pd Pd Pd S Pd Pd Pd Pd S Pd Pd Pd Pd S Pd Pd Pd Pd S Pd Pd Pd Pd S Pd Pd Pd Pd S Pd Pd Pd Pd S Pd Pd Pd Pd S Pd Pd Pd Pd S Pd Pd Pd Pd S Pd Pd Pd Pd S Pd Pd Pd Pd S Pd Pd Pd Pd S Pd Pd Pd Pd Sb Sb Sb Sb Sb Sb Sb Sb Sb Sb Sb Sb Sb Sb Sb Sb Sb Sb Sb Sb Sb Sb Sb Sb Sb Sb Sb Sb Sb Sb Sb Sb Sb Sb Sb Sb Sb Sb Sb Sb", "substrate_atoms": 75, "positions_from_the_learned_potential_A": [[-2.55, 7.7, 6.76], [-1.41, 5.89, 7.58], [-3.71, 9.51, 7.57], [-3.98, 6.9, 8.42], [-6.27, 3.36, 8.42], [-5.13, 5.14, 9.46], [-3.3, 9.04, 10.29], [-1.84, 6.36, 10.29], [-5.88, 3.77, 11.31], [-4.39, 6.5, 11.31], [-2.57, 7.7, 12.18], [-1.38, 5.89, 13.06], [-3.76, 9.51, 13.06], [-3.94, 6.95, 14.09], [-6.33, 3.33, 14.09], [-5.06, 5.08, 14.95], [-3.31, 9.08, 15.88], [-1.82, 6.33, 15.83], [-5.86, 3.68, 16.9], [-4.4, 6.37, 17.06], [-2.61, 7.75, 17.66], [-1.88, 5.72, 18.54], [-3.98, 9.16, 18.9], [-4.41, 6.37, 19.85], [-6.44, 3.4, 19.83], [-7.69, 7.7, 6.76], [-6.55, 5.89, 7.58], [1.43, 4.38, 7.57], [1.15, 1.76, 8.42], [-6.27, 8.5, 8.42], [-10.27, 5.14, 9.46], [1.84, 3.9, 10.29], [-6.97, 6.36, 10.29], [-5.88, 8.9, 11.31], [0.75, 1.37, 11.31], [2.57, 2.57, 12.18], [-6.51, 5.89, 13.06], [1.38, 4.38, 13.06], [1.19, 1.81, 14.09], [-6.33, 8.46, 14.09], [-5.1, 10.25, 14.91], [1.83, 3.95, 15.8], [-6.9, 6.3, 15.74], [-5.83, 8.87, 16.86], [0.76, 1.28, 17.07], [-7.66, 7.67, 17.5], [-6.88, 5.68, 18.42], [1.38, 4.13, 18.61], [1.15, 1.6, 19.97], [-6.55, 8.14, 19.64], [-2.55, 2.57, 6.76], [-1.41, 0.75, 7.58], [-3.71, 4.38, 7.57], [1.15, 6.9, 8.42], [-1.13, 3.36, 8.42], [0.0, 5.14, 9.46], [-3.3, 3.9, 10.29], [-1.84, 1.23, 10.29], [-0.75, 3.77, 11.31], [0.75, 6.5, 11.31], [-2.57, 2.57, 12.18], [-1.38, 0.76, 13.06], [-3.76, 4.38, 13.06], [1.19, 6.95, 14.09], [-1.19, 3.33, 14.09], [-0.02, 5.15, 14.95], [-3.31, 3.89, 15.94], [-1.76, 1.16, 15.83], [-0.72, 3.75, 16.83], [0.73, 6.4, 17.03], [-2.47, 2.41, 17.64], [3.69, 5.72, 18.73], [-3.9, 3.81, 18.84], [0.42, 6.32, 19.84], [-1.15, 3.26, 19.55], [-8.62, 6.65, 34.2], [0.94, 3.89, 32.68], [-6.98, 8.3, 30.31], [2.59, 5.54, 28.79], [0.89, 3.84, 26.49], [-7.02, 8.27, 24.91], [1.43, 1.45, 22.82], [0.8, 4.01, 21.22], [-1.43, 4.6, 34.2], [-2.14, 6.98, 32.68], [0.21, 6.24, 30.31], [-5.63, 3.48, 28.79], [-2.19, 6.92, 26.49], [0.17, 6.21, 24.93], [-1.49, 4.39, 23.03], [-2.12, 6.4, 21.09], [2.68, 5.63, 34.2], [-3.16, 2.87, 32.68], [-0.81, 2.14, 30.31], [-1.52, 4.51, 28.79], [-3.22, 2.81, 26.49], [-0.86, 2.07, 24.98], [2.6, 5.57, 22.93], [-3.15, 2.77, 21.24], [-4.51, 7.68, 34.2], [-5.22, 10.06, 32.68], [-8.0, 4.19, 30.31], [-8.71, 6.57, 28.79], [-5.27, 10.0, 26.49], [-8.03, 4.17, 24.92], [-4.68, 7.55, 22.34], [4.75, 4.93, 21.06], [-5.54, 3.57, 34.2], [-6.25, 5.95, 32.68], [-3.9, 5.22, 30.31], [-4.6, 7.59, 28.79], [-6.3, 5.89, 26.49], [-3.93, 5.19, 24.92], [-5.68, 3.38, 22.59], [-6.68, 5.74, 21.05]], "relaxed_positions_A": [[-2.55, 7.7, 6.76], [-1.41, 5.89, 7.58], [-3.71, 9.51, 7.57], [-3.98, 6.9, 8.42], [-6.27, 3.36, 8.42], [-5.13, 5.14, 9.46], [-3.3, 9.04, 10.29], [-1.84, 6.36, 10.29], [-5.88, 3.77, 11.31], [-4.39, 6.5, 11.31], [-2.57, 7.7, 12.18], [-1.38, 5.89, 13.06], [-3.76, 9.51, 13.06], [-3.94, 6.95, 14.09], [-6.33, 3.33, 14.09], [-5.07, 5.08, 14.98], [-3.31, 9.08, 15.85], [-1.83, 6.34, 15.82], [-5.88, 3.68, 16.94], [-4.41, 6.36, 17.03], [-2.67, 7.78, 17.67], [-1.91, 5.76, 18.52], [-3.97, 9.27, 18.89], [-4.34, 6.51, 19.85], [-6.46, 3.44, 19.92], [-7.69, 7.7, 6.76], [-6.55, 5.89, 7.58], [1.43, 4.38, 7.57], [1.15, 1.76, 8.42], [-6.27, 8.5, 8.42], [-10.27, 5.14, 9.46], [1.84, 3.9, 10.29], [-6.97, 6.36, 10.29], [-5.88, 8.9, 11.31], [0.75, 1.37, 11.31], [2.57, 2.57, 12.18], [-6.51, 5.89, 13.06], [1.38, 4.38, 13.06], [1.19, 1.81, 14.09], [-6.33, 8.46, 14.09], [-5.12, 10.26, 14.94], [1.82, 3.95, 15.8], [-6.91, 6.3, 15.75], [-5.84, 8.87, 16.87], [0.74, 1.25, 17.02], [-7.69, 7.66, 17.51], [-6.82, 5.72, 18.45], [1.39, 4.17, 18.62], [1.16, 1.65, 19.98], [-6.52, 8.17, 19.64], [-2.55, 2.57, 6.76], [-1.41, 0.75, 7.58], [-3.71, 4.38, 7.57], [1.15, 6.9, 8.42], [-1.13, 3.36, 8.42], [0.0, 5.14, 9.46], [-3.3, 3.9, 10.29], [-1.84, 1.23, 10.29], [-0.75, 3.77, 11.31], [0.75, 6.5, 11.31], [-2.57, 2.57, 12.18], [-1.38, 0.76, 13.06], [-3.76, 4.38, 13.06], [1.19, 6.95, 14.09], [-1.19, 3.33, 14.09], [-0.02, 5.15, 14.98], [-3.33, 3.88, 15.94], [-1.8, 1.17, 15.83], [-0.73, 3.75, 16.84], [0.71, 6.4, 17.03], [-2.49, 2.41, 17.67], [3.73, 5.75, 18.75], [-3.91, 3.85, 18.89], [0.39, 6.36, 19.83], [-1.15, 3.31, 19.54], [-8.58, 6.63, 34.28], [0.99, 3.87, 32.76], [-6.93, 8.28, 30.39], [2.63, 5.52, 28.87], [0.93, 3.82, 26.57], [-6.97, 8.25, 24.99], [1.47, 1.46, 22.8], [0.82, 4.02, 21.23], [-1.39, 4.58, 34.28], [-2.09, 6.96, 32.76], [0.26, 6.22, 30.39], [-5.58, 3.46, 28.87], [-2.15, 6.9, 26.57], [0.22, 6.18, 25.0], [-1.48, 4.37, 23.08], [-2.06, 6.37, 21.12], [2.72, 5.61, 34.28], [-3.12, 2.85, 32.76], [-0.77, 2.12, 30.39], [-1.48, 4.49, 28.87], [-3.18, 2.79, 26.57], [-0.81, 2.05, 25.05], [2.64, 5.56, 22.93], [-3.13, 2.75, 21.27], [-4.47, 7.66, 34.28], [-5.17, 10.04, 32.76], [-7.96, 4.17, 30.39], [-8.67, 6.54, 28.87], [-5.23, 9.98, 26.57], [-7.99, 4.14, 25.0], [-4.56, 7.55, 22.41], [4.8, 4.91, 21.08], [-5.49, 3.55, 34.28], [-6.2, 5.93, 32.76], [-3.85, 5.2, 30.39], [-4.56, 7.57, 28.87], [-6.26, 5.87, 26.57], [-3.88, 5.17, 25.0], [-5.67, 3.39, 22.6], [-6.6, 5.81, 21.09]], "largest_force_eV_per_A": 0.019}, "notes_on_the_results": {"warnings": ["Sb has few states at its Fermi level, which its faces, strain or doping can therefore move, and it's calculated without spin–orbit coupling."]}, "run_times": ["structure search with the learned potential PET-MAD and D3 (115 atoms): 179 s on 16 vCPUs (Intel Xeon).", "r²SCAN+rVV10 relaxation of a slab in our DFT code, 7 runs (40 to 115 atoms): 48 to 687 s each on 16 vCPUs (AMD EPYC, Intel Xeon).", "r²SCAN+rVV10 single point of a slab in our DFT code, 3 runs (115 atoms): 369 to 525 s each on 60 vCPUs (AMD EPYC, Intel Xeon).", "r²SCAN+rVV10 single point of a slab in our DFT code, 4 runs (40 to 75 atoms): 108 to 373 s each on 16 vCPUs (AMD EPYC)."]}